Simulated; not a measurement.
{"property": "XPS core-level shifts at a defect", "host": "wurtzite GaN", "formula": "GaN", "space_group": "P6_3mc", "defect": "Ge on a site of Ga next to P on a site of N", "symbol": "Ge_Ga–P_N(+1)", "charge": 1, "series": ["Core-level shifts of Ge in wurtzite GaN", "Core-level shifts of P in wurtzite GaN", "Core-level shifts of the host's atoms around a guest on a site of Ga next to P on a site of N in wurtzite GaN"], "method": "Every value is calculated by DFT, and not measured, in the plane-wave PAW program VASP 6.6.1. The cell has 156 sites, on a lattice from r²SCAN in our DFT code, with one mean-value k-point, a cutoff of 410 eV, a finer grid for the density than usual and the PAW files Ga_d_GW, Ge_d_GW, N and P_GW. The start is the lowest state of this charge in an earlier search of many sites, shapes and spins, in r²SCAN and HSE06. Its relaxation is in the meta-GGA r²SCAN, as a closed shell. That state's bonds, charges and core levels are used to choose at most three atoms, within 5.5 Å of the defect. On that structure, r²SCAN, the screened hybrid HSE06 and the GGA PBEsol give each one's binding energy as the difference of two total energies (ΔSCF), without and with a whole core hole. Its electron leaves the cell, the valence electrons relax, and the atoms and the other core electrons are held. The hole has no spin, and there is no spin–orbit coupling. Such an energy holds a constant of the PAW file, so only its shift is given, from a reference in the same supercell. Our own code aligns each cell with the perfect one by its far atoms' core levels, and takes out the potential of a charged defect's images, as Kumagai and Oba's point charges (Phys. Rev. B 89, 195205) in the crystal's calculated static permittivity. Bader charges are from critic2, with the smooth valence density summed in the whole density's basins, so they can differ from all-electron ones. The warm-ups start from neutral atoms' density, which in a charged cell draws a harmless warning from VASP's mixer (BRMIX).", "definitions": "A positive shift is to a higher binding energy. It's that between two peaks of one sample, with one Fermi level, in the limit of few defects. A defect that moves the Fermi level also moves all the peaks together, which isn't counted. A charged defect's own potential is counted, with no screening by free carriers or by a nearby defect of the other sign. The initial-state part is from the Kohn–Sham core level in the ground state, and the screening part is the rest, which is negative where the electrons screen the hole better than at the reference. The final state is the one that an SCF with a closed shell reached, and there are no satellites, widths or intensities. Few atoms lie beside a dilute defect, so a shift doesn't show that its peak could be seen. A small v is a vacancy.", "lab_check": "This method missed its lab check, whose mark was a mean miss of 25%. On 36 shifts of a host's atom with one or two known bonds changed, r²SCAN's mean miss was 0.63 eV, or 56% of the measured shifts' mean size (59% in HSE06 and 52% in PBEsol). Of the 34 that were measured at 0.3 eV or more, it gave 33 the right sign and 1 almost no shift, but it gave the smaller shift of Si–H in silicon the wrong sign. All are lines of O, C, Si, Ge or As, so no metal's line was checked, and none was measured at a lone defect in a bulk crystal. They are of the same bond at a surface, at an interface or in a film, where its strain, screening and charge differ. Our shift was too large in 13 of the 14 where our defect was charged (mostly O–H), and too small in 15 of the 22 where it was neutral. On 6 shifts between two forms of a guest, mostly in heavily doped or implanted samples, r²SCAN's mean miss was 2.55 eV (89%), with every sign right. Most of that miss is from two shifts in SiO₂ between forms of opposite charge, which it made about 2.5 times too large.", "known_error": "In our tests in r²SCAN, a cell about twice as large moved 35 shifts at 16 charged defects by a mean 0.02 eV (1.5% of their mean size) and at most 0.08, and 12 shifts at 6 neutral ones by a mean 0.04 eV (6%) and at most 0.15, at a deep defect in silicon. A cutoff of 600 eV with harder PAW files for the light elements moved 20 shifts by a mean 0.01 eV (0.7%). Like atoms' core levels in the perfect cells differ by up to 0.04 eV, and mostly by under 0.01, so a shift of under 0.1 eV means little. Searching 61 defects again, with three times the random moves, found a lower state at 7 of their 183 stable charges (4%).", "notes": ["In our tests on a few gas molecules, the frozen core of this PAW file for P made P 2p shifts about 8% larger than all-electron ΔSCF's in PySCF."], "lines": [{"line": "Ge 2p", "atom": "Ge1", "which": "the defect's own Ge", "neighbours_in_r²SCAN": "3 N at 1.88 Å and 1 P at 2.18 Å", "Bader_charge_in_r²SCAN_e": 1.73, "against": "the line of Ge_Ga(+1) in the same crystal", "shift_eV": {"r²SCAN": -0.31, "HSE06": -0.31, "PBEsol": -0.3}, "agreement_between_methods": "The three methods agree on the sign. They span 0.01 eV, or 3% of their mean size.", "parts_in_r²SCAN_eV": {"initial_state": -0.12, "screening": -0.19}, "alignment_and_images_included_in_r²SCAN_eV": 0.06, "reference_sites_in_r²SCAN": [{"neighbours": "4 N at 1.88 to 1.89 Å", "Bader_charge_e": 2.03}]}, {"line": "P 2p", "atom": "P2", "which": "the defect's own P", "neighbours_in_r²SCAN": "1 Ge at 2.18 Å and 3 Ga at 2.22 to 2.23 Å", "Bader_charge_in_r²SCAN_e": -0.96, "against": "the line of P_Ga(+2) in the same crystal", "shift_eV": {"r²SCAN": -5.25, "HSE06": -5.37, "PBEsol": -4.86}, "agreement_between_methods": "The three methods agree on the sign. They span 0.51 eV, or 10% of their mean size.", "parts_in_r²SCAN_eV": {"initial_state": -4.79, "screening": -0.46}, "alignment_and_images_included_in_r²SCAN_eV": -0.28, "reference_sites_in_r²SCAN": [{"neighbours": "4 N at 1.69 to 1.70 Å", "Bader_charge_e": 3.33}]}, {"line": "N 1s", "atom": "N3", "which": "the N whose bonds the defect changes most, or one of several such, which is on or near a site of its own, 1.9 Å from the nearest part of the defect", "neighbours_in_r²SCAN": "1 Ge at 1.88 Å and 3 Ga at 1.96 to 2.00 Å", "Bader_charge_in_r²SCAN_e": -1.6, "against": "the line of N in the perfect crystal", "shift_eV": {"r²SCAN": 0.89, "HSE06": 0.92, "PBEsol": 0.85}, "agreement_between_methods": "The three methods agree on the sign. They span 0.07 eV, or 8% of their mean size.", "parts_in_r²SCAN_eV": {"initial_state": 0.96, "screening": -0.07}, "alignment_and_images_included_in_r²SCAN_eV": 0.38, "reference_sites_in_r²SCAN": [{"neighbours": "4 Ga at 1.95 Å", "Bader_charge_e": -1.61}]}], "structure_in_r²SCAN": {"shape": "One Ge lies on a 4-fold site of Ga, with 3 N at 1.88 Å and 1 P at 2.18 Å. One P lies on a 4-fold site of N, with 1 Ge at 2.18 Å and 3 Ga at 2.22 to 2.23 Å. Those two atoms are 2.18 Å apart.", "largest_force_eV_per_Å": 0.03, "triplet_above_the_closed_shell_at_this_structure_and_k_point_eV": 3.13, "nearest_and_most_shifted_atoms": {"columns": "atom, x, y and z (Å from the defect's middle), Bader charge (e), and initial-state shift (eV; Ga 2p, Ge 2p, N 1s and P 2p) from its own site in the perfect crystal, or for one of the defect's own atoms from its reference", "rows": ["Ge1 -0.888 -0.512 0.369 +1.73 -0.12", "P2 0.888 0.512 -0.369 -0.96 -4.79", "N3 -2.345 0.454 -0.313 -1.60 +0.96", "N4 -0.779 -2.256 -0.316 -1.60 +0.95", "N5 -0.769 -0.445 2.247 -1.60 +0.94", "Ga6 0.866 2.596 0.398 +1.46 +0.54", "Ga7 2.683 -0.548 0.399 +1.45 +0.53", "Ga8 0.873 0.502 -2.599 +1.47 +0.52", "Ga9 -2.368 -3.222 0.313 +1.62 +0.43", "Ga10 -3.976 -0.443 0.317 +1.62 +0.44", "Ga11 -2.356 0.512 2.921 +1.62 +0.46", "Ga12 -0.733 -2.298 2.919 +1.62 +0.46", "Ga13 0.884 -3.168 0.310 +1.62 +0.53", "Ga14 -2.303 2.354 0.312 +1.62 +0.53", "Ga15 -2.310 0.489 -2.317 +1.62 +0.51", "Ga16 -0.729 -2.246 -2.319 +1.62 +0.51", "Ga17 0.888 0.511 2.863 +1.63 +0.61"]}, "references": {"Ge_Ga(+1)": "One Ge lies on a 4-fold site of Ga, with 4 N at 1.88 to 1.89 Å.", "P_Ga(+2)": "One P lies on a 4-fold site of Ga, with 4 N at 1.69 to 1.70 Å."}, "primitive_cell_Å": ["3.1839 0.0000 0.0000", "-1.5920 2.7574 0.0000", "0.0000 0.0000 5.1846"], "supercell_matrix": [[3, -1, 1], [-2, -3, 2], [1, -2, -2]], "nearest_image_Å": 12.6}, "run_times": ["r²SCAN relaxation in VASP, with core levels and a triplet's single point, 3 runs (156 atoms): 691 to 1,156 s each on 16 vCPUs (AMD EPYC).", "r²SCAN relaxation of the perfect cell in VASP, with core levels (156 atoms): 701 s on 16 vCPUs (AMD EPYC).", "r²SCAN single point in VASP, and its Bader charges in critic2, 4 runs (156 atoms): 605 to 809 s each on 16 vCPUs (AMD EPYC).", "r²SCAN single points without a core hole and with each, in VASP, from a semilocal warm-up, 4 runs (156 atoms): 570 to 2,016 s each on 16 vCPUs (AMD EPYC, Intel Xeon).", "HSE06 single point without a core hole, in VASP, from a semilocal warm-up, 4 runs (156 atoms): 2,186 to 3,015 s each on 16 vCPUs (AMD EPYC, Intel Xeon).", "HSE06 single point with a core hole, in VASP, from a semilocal warm-up, 6 runs (156 atoms): 1,786 to 4,720 s each on 16 vCPUs (AMD EPYC, Intel Xeon).", "PBEsol single points without a core hole and with each, in VASP, from a semilocal warm-up, 4 runs (156 atoms): 486 to 1,011 s each on 16 vCPUs (AMD EPYC).", "PBEsol single point without a core hole, in VASP, from a semilocal warm-up (156 atoms): 181 s on 16 vCPUs (Intel Xeon)."]}